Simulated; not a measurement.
{"formula": "TlBi3F10", "space_group": "Fm-3m", "property": "relaxed structure and formation energy", "method": {"name": "r²SCAN", "program": "dft", "known_error": "On oxides and halides in our tests, it missed measured formation enthalpies by 0.07 eV per atom and volumes by 1% on average. Its competing phases and elements may have used any of our builds. Put on one zero, their energies agreed within 0.13 meV per atom in nine of ten, but about one magnetic run in fifty ended in another state."}, "notes": ["A learned potential took the relaxation's first steps, and DFT finished it. No distortion of lower symmetry was looked for, except any that an order of spins or orbitals brings, so the crystal may be unstable against one.", "The values with spin–orbit coupling rest on a further run, with no atom moved. All the others leave it out. In our tests on four compounds of Pb, formation energies lay 0.12 eV per atom below measured enthalpies on average without the coupling, and 0.03 below with it.", "The hull is built from a list of measured and predicted phases of these elements, in the same method. Most of those were relaxed by a learned potential and then loosely by DFT, which in a few left the potential's cell as it was.", "Without spin–orbit coupling, which lowers free atoms of Tl, Pb, Bi and Po, the cohesive energy is too high.", "A label such as F1 counts that element's sites, in the structure's order.", "The formation energy is relative to hcp Tl, rhombohedral Bi and F₂ molecules.", "Our list of phases has no other structure of this formula, so none was compared.", "The relaxed crystal is itself among the listed phases, one from the Materials Project.", "Without spin–orbit coupling, the gap in r²SCAN of a compound of Pb, Bi or Po can be far wider than the real one, as it is in PbTe and Bi₂Te₃.", "With spin–orbit coupling a gap in r²SCAN is usually too narrow, so it needn't be nearer the real one than the gap without."], "values": {"formation_energy_eV_per_atom": -2.524, "energy_above_hull_meV_per_atom": 0, "cohesive_energy_eV_per_atom": 3.79, "band_gap_eV": 4.98, "gap_is_direct": false, "least_direct_gap_eV": 5.04, "density_g_per_cm3": 7.78, "volume_Å3_per_atom": 15.57, "magnetic_order": "none", "formation_energy_with_spin_orbit_eV_per_atom": -2.376, "band_gap_with_spin_orbit_eV": 4.1, "least_direct_gap_with_spin_orbit_eV": 4.12, "dimensions_of_bonding": 3, "is_polar": false, "nearest_neighbours_Å": {"Bi–F": 2.28, "Tl–F": 2.84}, "neighbours": {"Tl": "16 F (4 at 2.84 and 12 at 3.35 Å)", "Bi": "8 F (4 at 2.28 and 4 at 2.47 Å) [BiF₈ square antiprism]", "F1": "3 Bi at 2.47 Å and 1 Tl at 2.84 Å", "F2": "2 Bi at 2.28 Å (150° apart) and 2 Tl at 3.35 Å"}, "lowest_mixture_of_other_formulas": [{"formula": "TlBi4F13", "space_group": "I-4", "share_of_atoms": 0.857, "formation_energy_eV_per_atom": -2.543, "structure_is_by_analogy": true}, {"formula": "TlBiF4", "space_group": "P2_1/c", "share_of_atoms": 0.143, "formation_energy_eV_per_atom": -2.395, "structure_is_by_analogy": true}], "energy_above_that_mixture_meV_per_atom": -1}, "structure": {"cell": {"a": 12.036}, "sites": [["Tl", "8c", 0.25, 0.25, 0.25], ["Bi", "24e", 0.2588, 0, 0], ["F", "32f", 0.3862, 0.3862, 0.3862], ["F", "48h", 0, 0.1639, 0.1639]], "relaxed_in": "r²SCAN", "before_relaxation": {"source": "a calculated one from the Materials Project", "space_group": "Fm-3m", "cell": {"a": 11.999}, "sites": [["Tl", "8c", 0.25, 0.25, 0.25], ["Bi", "24e", 0.2593, 0, 0], ["F", "32f", 0.3867, 0.3867, 0.3867], ["F", "48h", 0, 0.1644, 0.1644]]}}, "notes_on_the_results": {"notes": ["Through its 16 F, Tl shares faces with 12 Bi, and edges with 6 Tl. Through its 8 F, Bi shares faces with 4 Tl, edges with 4 Bi, and corners with 4 Bi.", "No moments survive from a start with parallel spins.", "The band gap is indirect, from Γ to a point near k = (0.2, 0.2, 0.2). At their nearest, the two edges' k-points lie 0.18 Å⁻¹ apart. The least direct gap lies at a point near k = (0.13, 0.13, 0.13). Here k is in the reciprocal axes of the conventional cell."]}, "run_times": {"relaxation_and_ground_state": ["The learned potential PET-MAD, first guess at the structure, which DFT may not use (28 atoms): 13 s on 4 vCPUs (AMD EPYC).", "r²SCAN single point, 2 runs (28 atoms): 11 s (16 k-points) and 19 s (3×3×3 k-mesh, spin-polarised) on 4 vCPUs (Intel Xeon).", "r²SCAN relaxation (28 atoms, 3×3×3 k-mesh, 6 steps): 13 s on 4 vCPUs (Intel Xeon).", "r²SCAN relaxation (28 atoms, 5×5×5 k-mesh, 2 steps): 4 s on 16 vCPUs (AMD EPYC).", "r²SCAN single point with band energies (28 atoms, 3×3×3 k-mesh, bands at 22 k-points): 11 s on 16 vCPUs (Intel Xeon).", "r²SCAN single point with band energies (28 atoms, 3×3×3 k-mesh, bands at 10 k-points): 22 s on 4 vCPUs (Intel Xeon).", "r²SCAN+SOC single point with band energies, 2 runs (28 atoms, 16 k-points): 17 s (bands at 10 k-points) and 22 s (with a search for the band edges over many further k-points) on 16 vCPUs (Intel Xeon).", "Together these used 20 vCPU-minutes."]}}